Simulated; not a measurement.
{"property": "capture of carriers at a defect's level", "host": "monoclinic HfO₂", "formula": "HfO2", "space_group": "P2_1/c", "defect": "Ru on a site of Hf", "symbol": "Ru_Hf", "level": "(+2/+1)", "series": ["Capture at the levels of Ru_Hf in monoclinic HfO₂", "Capture at the (+2/+1) level of Ru_Hf in monoclinic HfO₂, alone and with a neighbouring defect", "Capture at the (+2/+1) level of defects on a site of Hf in monoclinic HfO₂", "Capture at the (+2/+1) level of Ru on a cation's site, in several hosts"], "method": "Every value is calculated by DFT, and not measured, in our plane-wave PAW DFT code. Each is under its method's name: the screened hybrid HSE06; DD-r²SCAN, which is r²SCAN with a share of 1/ε∞ = 0.22 of unscreened exact exchange; the middle-range hybrid HISS; or plain r²SCAN, whose gap is too narrow. The cell has 144 sites, on r²SCAN's lattice, with one mean-value k-point and smooth cutoffs centred on 510 eV (HSE06 and HISS) and 540 eV (DD-r²SCAN and r²SCAN). Each charge's start came from a search of many sites, shapes and spins in r²SCAN and HSE06. HSE06 relaxed those starts. To find two states that a downhill path joins, one charge's structure is then given the other charge and relaxed. Each method relaxed both states at those spins, and followed each along the line through the minima, with closed shells kept unpolarised. Lower electronic states were searched for at both minima's structures, and not at the other points. The points take a looser SCF tolerance than the default, which moved a test's energy by under 0.2 meV. Where the carrier leaves its orbital on the defect, the difference of the two curves is extended as a straight line. Levels have Kumagai and Oba's correction (Phys. Rev. B 89, 195205), and count from that method's own band edges. The ions beyond the cell are added, as a second vibration that a point charge displaces, to the relaxation energies, Huang–Rhys factors, light, barriers and cross-sections. Cross-sections follow Alkauskas, Yan and Van de Walle (Phys. Rev. B 90, 075202), on each method's anharmonic curves. All take HSE06's electron–phonon coupling with the bands within 26 meV of the edge, uncorrected for the cell's charge, and a point charge's Sommerfeld factor at HSE06's harmonic mean mass. That analysis is by our own code. There is no spin–orbit coupling, dispersion term, vibrational entropy or narrowing of the gap by vibrations.", "lab_check": {"result": "This kind missed most of the marks that were set before it was compared with measurements. Only its levels passed. The figures are HSE06's, mostly for Si, Ge and GaN, and no gate oxide or silicon nitride was checked.", "levels": "Passed in HSE06 and DD-r²SCAN, and missed in the other two. 55 of 57 were found, and missed by 0.13 eV on average (10% of the gap), and by up to 0.67. DD-r²SCAN's missed by 0.13, HISS's by 0.18 and r²SCAN's by 0.28. Differences within a host missed by 0.14 eV, which is 90% of their mean size, though those over 0.2 eV had the right sign in 93% of pairs. The only three in oxides (Ga₂O₃ and ZnO) were all about 0.4 eV too shallow (34 to 71% of their depth). HSE06's gaps of GaN and AlN are 8% too narrow, and the other hybrids' 5 to 16% too wide. Oxides' gaps may be further off.", "relaxation_energies": "Missed. 20 were too large by 0.17 eV on average (53% of the measured mean), as an offset and not a factor, and the other hybrids' were larger still. In GaN about 0.07 eV of that comes from how the measured ones are defined. Changes within a host were good to 28%, and those over 0.1 eV had the right sign in 96% of pairs. Ten phonon energies were 37% too low, largely as they leave out the ions beyond the cell.", "light": "Missed. All 16 energies were too low, by 0.45 eV on average (17%; DD-r²SCAN's missed by 12% and HISS's by 11%) and by up to 1.3 in ZnO, though changes over 0.2 eV within a host all had the right sign. Ten widths in GaN were within 11% on average, but their order was unreliable.", "cross_sections": "Missed badly. 30 of 44 got a value. The 16 that release under three times their relaxation energy were off by a median factor of 10, and by up to 10⁵. The other 14 were off by a median factor of about 6,000, and by up to 10¹⁰ or more, nearly all too low, as were all 7 at attractive centres.", "barriers": "Missed. The cross-sections' own had a value for only 11, which missed by 0.02 eV on average, or as much as their size. Of the 16 classical barriers on the curves, 8 were under 0.1 eV, and the rest were 0.12 to 2.3 eV. So a high barrier or a small cross-section here doesn't show that the real capture is slow."}, "known_error": "A random sample, of 69 levels of 25 defects, was repeated in HSE06 in a cell about twice as large, at one k-point. In gaps over 2 eV the levels moved by 0.3% of the gap on average, the relaxation energies by 1.5% of their mean and the barriers by 5% of theirs. In narrower gaps those were 1.3%, 7% and 27%, the last mostly in a few cases. Cross-sections typically moved under twofold, but at worst by over 10⁵ (in Ge). By the later, fuller set of those repeats, about one in nine distances between the minima, and one in seven Huang–Rhys factors, moved by 10% or more. Searching 26 crossings in all coordinates changed their barriers by about 20% of their mean, and lowered 5 by over 0.1 eV. In a small cell, VASP's HSE06 repeated 172 sums of the two relaxation energies to 0.3% of their mean in the wider gaps, and to 0.5% in the narrower. In one more it ended in another electronic state, and was 55% higher. A barrier that rests on an extended curve is rough. Searching 47 defects again, with three times the random moves, found a state that was over 0.1 eV lower at 5 of their 154 stable charges (3%), all in oxides.", "definitions": "Q is the mass-weighted distance along the straight line from the higher charge's minimum (x = 0) to the lower's (x = 1). A charge's relaxation energy is its energy at the other's structure above its own minimum. Its phonon energy is from the cell's curvature along Q about that minimum, and its Huang–Rhys factor counts the phonons in its relaxation. A barrier on the curves is the least classical energy at which the two states meet, with the carrier at its band's edge. Tunnelling or a crossing off the line can make a real activation energy far lower, and a repulsive centre's field adds to it. Marcus's is (released − λ)²/4λ, for the mean relaxation energy λ, where the two are within twofold. A capture is inverted if it releases more than the final charge's relaxation energy. Light's energies are vertical ones, between the level and that band's edge. They're given where they lie in the gap and both charges keep the carrier on the defect, and don't show that it glows. A width is at half height, for a Gaussian. It takes one vibration along the line for all those in the cell, and so is narrower than they would give wherever soft and stiff ones both take part. A cross-section is for direct capture by many phonons alone, into one final structure, and is the coefficient over √(3kT/m), with the density-of-states mass. It leaves out capture through excited or hydrogen-like states, other vibrations, Auger capture and light, so a real one can be far larger. The carrier is taken to be in its band, though many oxides trap holes by themselves. A host's atom between the sites, with an empty site beside it, has sometimes just swung aside by about 1 Å, with its bonds whole. A small v is a vacancy.", "notes_with_values_in_HSE06_unless_they_name_another_method": ["In this host HSE06 traps a hole with no defect, about 0.11 eV from its band's edge. So a defect binds one only by as much as its level is deeper than that.", "Some of these results are doubtful; see the notes after them."], "band_gap_eV": {"HSE06": 5.72, "DD-r²SCAN": 6.58, "HISS": 6.58, "r²SCAN": 4.59}, "level_above_valence_band_eV": {"HSE06": 0.47, "DD-r²SCAN": 0.66, "HISS": 0.54, "r²SCAN": 0.09}, "distance_between_the_minima_u½Å": {"HSE06": 4.12, "DD-r²SCAN": 4.15, "HISS": 4.27, "r²SCAN": 3.68}, "longest_move_of_an_atom_Å": {"HSE06": 0.42, "DD-r²SCAN": 0.42, "HISS": 0.45, "r²SCAN": 0.37}, "part_of_each_relaxation_energy_from_ions_beyond_the_cell_eV": 0.28, "states": [{"charge": 2, "net_spin_μB": 2, "structure_in_HSE06": "One Ru lies on a 7-fold site of Hf, with 7 O at 1.85 to 2.13 Å.", "relaxation_is_a_rough_one_from_an_extended_curve_in": "HSE06, DD-r²SCAN and r²SCAN", "relaxation_energy_eV": {"HSE06": 1.2, "DD-r²SCAN": 1.12, "HISS": 1.06, "r²SCAN": 1.08}, "phonon_energy_meV": {"HSE06": 32, "DD-r²SCAN": 31, "HISS": 34, "r²SCAN": 29}, "Huang_Rhys_factor": {"HSE06": 32.0, "DD-r²SCAN": 30.0, "HISS": 26.0, "r²SCAN": 31.0}}, {"charge": 1, "net_spin_μB": 3, "structure_in_HSE06": "One Ru lies on a 7-fold site of Hf, with 6 O at 1.86 to 2.06 Å.", "relaxation_energy_eV": {"HSE06": 1.48, "DD-r²SCAN": 1.52, "HISS": 1.66, "r²SCAN": 1.25}, "phonon_energy_meV": {"HSE06": 23, "DD-r²SCAN": 24, "HISS": 24, "r²SCAN": 23}, "Huang_Rhys_factor": {"HSE06": 55.0, "DD-r²SCAN": 56.0, "HISS": 60.0, "r²SCAN": 46.0}}], "electron_capture": {"reaction": "Ru_Hf(+2) + e⁻ → Ru_Hf(+1)", "centre": "attractive", "energy_released_eV": {"HSE06": 5.25, "DD-r²SCAN": 5.92, "HISS": 6.04, "r²SCAN": 4.5}, "barrier_rests_on_an_extended_curve_in": "HSE06, DD-r²SCAN, HISS and r²SCAN", "barrier_on_the_curves_eV": {"HSE06": "over 2.5", "DD-r²SCAN": "over 2.5", "HISS": "over 2.5", "r²SCAN": "over 2.5"}, "Marcus's_barrier_eV": {"HSE06": "over 2.5", "DD-r²SCAN": "over 2.5", "HISS": "over 2.5", "r²SCAN": 2.38}, "emitted_light_eV": {"HSE06": 3.77, "DD-r²SCAN": 4.4, "HISS": 4.38, "r²SCAN": 3.25}, "its_width_at_0_K_eV": {"HSE06": 0.55, "DD-r²SCAN": 0.56, "HISS": 0.58, "r²SCAN": 0.53}, "doubts_on_the_cross_section": "In HSE06 the capture releases over three times its relaxation energy, where one vibration gives far too little, and other routes usually take over. An attractive centre often captures much faster through its hydrogen-like states.", "direct_multiphonon_cross_section_at_300_K_cm²": {"HSE06": "under 1e-24", "DD-r²SCAN": "under 1e-24", "HISS": "under 1e-24", "r²SCAN": "under 1e-24"}, "in_HSE06": {"coupling_eV_per_u½Å": 0.026, "coupling_taken_at": "Ru_Hf(+2)", "Sommerfeld_factor_at_300_K": 21.0}}, "hole_capture": {"reaction": "Ru_Hf(+1) + h⁺ → Ru_Hf(+2)", "centre": "repulsive", "energy_released_eV": {"HSE06": 0.47, "DD-r²SCAN": 0.66, "HISS": 0.54, "r²SCAN": 0.09}, "barrier_rests_on_an_extended_curve_in": "DD-r²SCAN and r²SCAN", "barrier_on_the_curves_eV": {"DD-r²SCAN": 0.07}, "Marcus's_barrier_eV": {"HSE06": 0.14, "DD-r²SCAN": 0.08, "HISS": 0.12, "r²SCAN": 0.25}, "absorbed_light_that_frees_the_carrier_eV": {"HSE06": 1.95, "DD-r²SCAN": 2.18, "HISS": 2.2, "r²SCAN": 1.34}, "direct_multiphonon_cross_section_at_300_K_cm²": {"HSE06": 1e-20, "DD-r²SCAN": 3e-19, "HISS": 4.8e-20, "r²SCAN": 1.5e-22}, "its_range_among_the_hybrids_in_decades": 1.5, "in_HSE06": {"coupling_eV_per_u½Å": 0.0059, "coupling_taken_at": "Ru_Hf(+2)", "Sommerfeld_factor_at_300_K": 0.0014, "coefficient_at_300_K_cm³_per_s": 6.7e-14, "cross_section_cm²": {"150 K": 6.8e-23, "450 K": 9.3e-20}, "its_activation_energy_near_300_K_eV": 0.16}}, "agreement_between_methods": {"the_level_lies": {"in the gap's lower half": "HSE06, DD-r²SCAN, HISS and r²SCAN"}, "the_lower_barrier_on_the_curves_is": {"the hole's": "HSE06, DD-r²SCAN, HISS and r²SCAN"}, "the_electron's_capture_is": {"inverted": "HSE06, DD-r²SCAN, HISS and r²SCAN"}, "the_hole's_capture_is": {"not inverted": "HSE06, DD-r²SCAN, HISS and r²SCAN"}, "range_of_λ_among_the_hybrids_as_percent_of_its_mean": 3}, "atoms_in_HSE06": {"orbital_that_takes_the_carrier": "By Löwdin's projections at x = 0.5 and one k-point, which can make like atoms differ, it has 37% on Ru1 (mostly d), 25% on O6 (mostly p), 9% on O4 (mostly p) and 9% on O1 (mostly p), and 1% on the half of the atoms that is furthest from the defect.", "bonds_and_near_distances_that_change_most_Å_from_+2_to_+1": ["O6–Ru1 2.103 → 2.758", "Hf2–O6 2.289 → 2.123", "Hf1–O6 2.214 → 2.064", "Hf3–O6 2.211 → 2.066", "Hf4–O1 2.255 → 2.136", "Hf5–O5 2.351 → 2.427"], "columns": "atom | place at x = 0, in Å from the defect's middle | move to x = 1, in Å | moments at x = 0 and 1, in μB | Bader charges likewise", "nearest_atoms": ["Ru1 | 0.00 0.00 0.00 | 0.11 -0.10 0.18 | 1.34 2.11 | 2.30 2.23", "O1 | 1.52 -1.03 0.20 | 0.15 -0.08 0.07 | 0.18 0.20 | -1.03 -1.12", "O2 | 1.12 1.37 -0.71 | -0.06 -0.06 0.02 | 0.21 0.19 | -1.08 -1.15", "O3 | 0.71 0.64 1.74 | 0.05 -0.03 0.11 | 0.04 0.09 | -1.15 -1.17", "O4 | -1.47 1.05 0.88 | 0.01 -0.01 -0.01 | 0.04 0.08 | -1.19 -1.29", "O5 | -0.59 -1.38 -1.36 | -0.03 0.09 0.03 | 0.07 0.09 | -1.20 -1.28", "O6 | -1.07 0.95 -1.54 | -0.20 0.23 -0.29 | -0.04 0.03 | -1.19 -1.35", "O7 | -1.02 -1.48 1.14 | 0.03 -0.04 0.05 | 0.02 0.04 | -1.28 -1.30", "Hf1 | 0.43 2.15 -2.64 | -0.06 -0.03 -0.02 | 0.01 0.01 | 2.78 2.77", "Hf2 | -2.24 2.60 -0.46 | 0.04 -0.04 -0.04 | 0.00 0.01 | 2.77 2.79", "Hf3 | -1.79 -0.46 -3.08 | 0.01 0.07 0.02 | 0.00 0.01 | 2.78 2.77", "Hf4 | 2.92 -2.65 -0.50 | 0.01 0.00 0.01 | 0.01 0.01 | 2.78 2.78", "Hf5 | 0.46 -3.05 -2.64 | -0.01 0.02 0.00 | 0.00 0.00 | 2.77 2.77"]}, "curves_in_HSE06": {"columns": "x | Q in u½Å | the cell's energy in eV above its own minimum, of Ru_Hf(+2) | of Ru_Hf(+1). Brackets mark a point that the curve leaves out, as one charge's electrons are changing their state there or before it, and a dash one that wasn't obtained.", "points": ["-0.78 | -3.22 | 2.689 | –", "-0.63 | -2.61 | 1.470 | –", "-0.46 | -1.89 | 0.643 | (3.047)", "-0.31 | -1.28 | 0.254 | 2.343", "0.00 | 0.00 | 0.000 | 1.199", "0.25 | 1.03 | 0.101 | 0.624", "0.50 | 2.06 | 0.327 | 0.266", "0.75 | 3.09 | 0.591 | 0.067", "1.00 | 4.12 | (0.692) | 0.000", "1.36 | 5.61 | (0.829) | 0.152", "1.72 | 7.06 | (1.267) | 0.610", "2.08 | 8.54 | (2.034) | 1.400", "2.46 | 10.12 | (3.204) | 2.597"]}, "host_crystal": {"primitive_cell_Å": ["5.1136 0.0000 -0.0068", "0.0000 5.1816 0.0000", "-0.8647 0.0000 5.2237"], "supercell_matrix": [[-1, 2, -1], [1, 2, 1], [2, -1, -1]], "nearest_image_Å": 12.4, "means_over_directions_in_r²SCAN": {"optical_permittivity": 4.55, "static_permittivity": 17.6, "mean_longitudinal_optical_phonon_meV": 83}, "masses_of_one_band_and_valley_in_HSE06": {"electron": {"density_of_states": 1.6, "harmonic_mean": 1.3}, "hole": {"density_of_states": 3.1, "harmonic_mean": 2.7}}}, "notes_on_the_results": {"notes_with_values_in_HSE06_unless_they_name_another_method": ["At the other charge's structure Ru_Hf(+1) has a lower electronic state than the one whose values are given: by 0.32 eV in HSE06 (net spin 1 μB), 0.12 eV in DD-r²SCAN (net spin 1 μB), 0.33 eV in HISS (net spin 1 μB) and 0.13 eV in r²SCAN (net spin 1 μB).", "When the lowest Ru_Hf(+1) was given a hole, it relaxed to a state 0.36 eV above the lowest Ru_Hf(+2).", "With no defect, this host traps two holes in HSE06 as an O–O bond, and this level is little deeper than that, if at all. "]}, "run_times": ["HSE06 relaxation and search for lower electronic states in our DFT code, 4 runs (144 atoms): 43 to 79 s each on one H200.", "HSE06 in our DFT code: both charges' relaxations, the points of both curves, and the searches for lower electronic states (144 atoms): 320 s on one H200.", "HSE06 relaxation of the perfect supercell, and band edges in the primitive cell, in our DFT code (144 atoms): 19 s on one H200.", "HSE06 electron–phonon couplings with the band edges in our DFT code (144 atoms): 109 s on one H200.", "DD-r²SCAN in our DFT code: both charges' relaxations, the points of both curves, and the searches for lower electronic states (144 atoms): 506 s on one H200.", "DD-r²SCAN relaxation of the perfect supercell, and band edges in the primitive cell, in our DFT code (144 atoms): 17 s on one H200.", "HISS in our DFT code: both charges' relaxations, the points of both curves, and the searches for lower electronic states (144 atoms): 416 s on one H200.", "HISS relaxation of the perfect supercell, and band edges in the primitive cell, in our DFT code (144 atoms): 49 s on one H200.", "r²SCAN in our DFT code: both charges' relaxations, the points of both curves, and the searches for lower electronic states (144 atoms): 1,593 s on 32 vCPUs (AMD EPYC).", "r²SCAN relaxation of the perfect supercell, and band edges in the primitive cell, in our DFT code (144 atoms): 20 s on 32 vCPUs (AMD EPYC)."]}